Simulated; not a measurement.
{"formula": "TbMnO3", "space_group": "Pnma", "property": "relaxed structure and ground state", "method": {"name": "RPBE", "program": "our DFT code", "in_general": "The crystal is relaxed with density functional theory in our DFT code, a plane-wave PAW code, using RPBE, a GGA functional, with spin. DFT starts from a learned potential's guess (PET-MAD or PET-OMat) where that lies near the starting structure, and from the starting structure too where the guess goes far. A few collinear magnetic orders are tried wherever a moment survives, and the relaxation keeps the starting symmetry unless such an order lowers it. All this is at 0 K, for perfectly ordered crystals, without zero-point energy, spin–orbit coupling, a Hubbard U or long-range dispersion forces.", "caveats": ["Holding 4f in the core can leave false steps in formation energy against La and Lu, which keep it in the valence. We haven't measured them in RPBE. A frozen 4f shell overstates the lanthanides' contraction. In our r²SCAN tests against measured cells, insulators' volumes were typically 2% too large with Pr or Nd and 1 to 2% too small with Dy to Tm, against 0.5% too large with Y, La or Lu.", "Tb's filled 4f level can really lie above the anions' bands, and narrow the gap greatly. Tb₂O₃'s measured optical gap is 3.8 eV (quoted by Gillen et al., arXiv:1208.0503), while in our test HSE06 gave 5.1 with that shell frozen.", "Our PAW files hold the 4f electrons of Tb in the core, as those of a trivalent ion, so its 4f moments and levels are left out unless a method treats that shell by name."]}, "notes": ["Tb is calculated as trivalent, with its 4f electrons held in the core, so their moment and levels are left out. Its PAW file is pslibrary's, regenerated by Quantum ESPRESSO 7.5's atomic code with an added f projector that was set by agreement with VASP.", "Holding 4f in the core can leave false steps in formation energy against La and Lu, which keep it in the valence. We haven't measured them in RPBE. A frozen 4f shell overstates the lanthanides' contraction. In our r²SCAN tests against measured cells, insulators' volumes were typically 2% too large with Pr or Nd and 1 to 2% too small with Dy to Tm, against 0.5% too large with Y, La or Lu. Tb's filled 4f level can really lie above the anions' bands, and narrow the gap greatly. Tb₂O₃'s measured optical gap is 3.8 eV (quoted by Gillen et al., arXiv:1208.0503), while in our test HSE06 gave 5.1 with that shell frozen."], "structure": {"cell": {"a": 6.034, "b": 7.424, "c": 5.362}, "sites": [["Tb", "4c", 0.0887, 0.25, 0.4826], ["Mn", "4a", 0, 0, 0], ["O", "4c", 0.4632, 0.25, 0.6126], ["O", "8d", 0.1655, 0.5532, 0.7035]], "relaxed_in": "RPBE", "starting_structure": "a measured one from the Crystallography Open Database", "before_relaxation": {"space_group": "Pnma", "cell": {"a": 5.856, "b": 7.401, "c": 5.302}, "sites": [["Tb", "4c", 0.081, 0.25, 0.4836], ["Mn", "4a", 0, 0, 0], ["O", "4c", 0.4694, 0.25, 0.6083], ["O", "8d", 0.1733, 0.5523, 0.7085]]}}, "values": {"volume_Å3_per_atom": 12.01, "density_g_per_cm3": 7.24, "formation_energy_eV_per_atom": -2.489, "band_gap_eV": 0.95, "least_direct_gap_eV": 1.05, "magnetic_order_without_4f_moments": "antiferromagnetic", "net_spin_moment_without_4f_moments_μB_per_formula_unit": 0.0, "largest_atomic_spin_moment_without_4f_moments_μB": 3.08}, "measured": ["Measured at an unlisted temperature: a = 5.856 Å, b = 7.401 Å and c = 5.302 Å (Blasco et al., Physical Review B 62, 5609, 2000; COD 1525688). The relaxed volume is 4.5% larger. In the measured cell, the relaxed fractional coordinates put every atom within 0.06 Å of its measured place."], "notes_on_the_results": {"notes": ["Relaxed TbMnO₃: space group Pnma, 20 atoms in the primitive cell, 12.01 Å³ per atom, 7.24 g/cm³", "Neighbours: Tb has 8 O at 2.30 to 2.59 Å [1 more O at 3.28 Å]. Mn has 6 O (2 at 1.92, 2 at 1.96 and 2 at 2.33 Å) [MnO₆ octahedron, uneven bonds, angles 85 to 95°]. O1 has 2 Mn at 1.96 Å (142° apart) and 2 Tb at 2.30 and 2.36 Å. O2 has 2 Mn at 1.92 and 2.33 Å and 3 Tb (1 at 2.34, 1 at 2.56 and 1 at 2.59 Å). The shortest Tb–Mn distance is 3.10 Å, Mn–Mn 3.71 Å and Tb–Tb 3.87 Å.", "Formation energy: −2.489 eV per atom, from hcp Tb (space group P6_3/mmc), α-Mn (space group I-43m, taken as ferrimagnetic, unlike the real metal) and O₂ molecules.", "Magnetism: antiferromagnetic, with no net moment. Spins are opposed in all of the Mn–Mn pairs at 3.71 Å and in half at 4.04 Å. The spins form (120) layers 1.6 Å apart, two up and two down. The pairs that O bridges at over 140° are Mn–O–Mn at 3.71 Å (142°), all opposed; and Mn–O–Mn at 4.04 Å (144°), half opposed. The moments within atomic spheres, whose radii are about 0.4 of each atom's shortest bond and so grow with it, are Mn ±3.08; O2 ±0.05 and 0.00 μB. Tb's 4f moment is left out, since its 4f electrons are held in the core.", "This is the lowest state found from 17 collinear starts. On the structure relaxed from parallel spins, rougher runs with fewer k-points give the states these energies in meV per Mn, by the share of Mn–Mn pairs that are opposed: this order (all at 3.73 Å, half at 4.03 Å and none at 5.38 Å), −15.4; all at 3.73 Å, half at 4.03 Å and all at 5.38 Å, −13.2; half at 3.73 Å, half at 4.03 Å and none at 5.38 Å, −11.6; all at 3.73 Å, none at 4.03 Å and none at 5.38 Å, −11.4; all at 3.73 Å, all at 4.03 Å and none at 5.38 Å, −1.5; parallel, 0. With each relaxed and with the full k-points, this state lies 23 meV per Mn below parallel spins. The list leaves out further states, from −9.7 up.", "This order shifts atoms by up to 0.04 Å, which is averaged out in the structure above. Before that averaging, Mn has 6 O (4 at 1.92 to 1.97 and 2 at 2.28 to 2.37 Å).", "Band gap (RPBE): 0.95 eV, indirect. The least direct gap is 1.05 eV. That is in the zone of the magnetic cell, which is twice as large as the crystal's primitive cell and folds its bands."]}, "run_times": {"this_calculation": ["Our DFT code, RPBE single point, 19 runs (spin-polarised): from 15 s (20 atoms, 54 k-points) to 2.5 min (40 atoms, 36 k-points, light settings) on 4 vCPUs, summing to 17 min.", "Our DFT code, RPBE single point, 11 runs (spin-polarised): from 5 s (20 atoms, 54 k-points, light settings) to 56 s (40 atoms, 96 k-points) on 16 vCPUs, summing to 3.9 min.", "Our DFT code, RPBE relaxation, 5 runs (spin-polarised): from 57 s (20 atoms, 72 k-points, 8 steps) to 7.6 min (40 atoms, 36 k-points, 11 steps) on 16 vCPUs, summing to 20 min.", "Our DFT code, RPBE single point with band energies, 3 runs (40 atoms, 96 k-points, spin-polarised): from 41 s (bands at 7 k-points) to 4.5 min (bands at 86 k-points) on 16 vCPUs, summing to 6.0 min.", "Together these used 9.1 vCPU-hours."]}}